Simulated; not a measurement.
{"formula": "Au3ScO6", "space_group": "P-1", "property": "point defect", "of": {"defect": "Zr on Sc's site"}, "method": {"name": "r²SCAN supercell at one k-point, searched from several starting structures in PBEsol, relaxed in VASP, given its energies by single points in our DFT code, corrected for its size, and set against HSE06's band edges", "program": "VASP 6.6.1 for the supercells' structures, with our DFT code for their energies, our DFT code for the band edges and the permittivity, and pydefect 0.10.1 for the correction", "known_error": "Twenty donors' levels were 0.15 eV from measured ones on average, but the seven deeper than 0.1 eV were 0.4 off and the worst 1.4; formation energies were 0.5 eV off for Schottky and Frenkel pairs, nearly all in halides, and a like calculation of neutral oxygen vacancies was 0.8 eV off. All those tests but the oxygen vacancies' had VASP's energies for the supercells, and not our DFT code's. The cells weren't relaxed again in our DFT code, which would usually change the energies only slightly."}, "notes": ["Charges from +1 to −1 were calculated, in a supercell of 60 atoms whose images lie 9.6 Å apart. There, at one mean-value k-point, away from Γ, VASP relaxed ten defect structures with PBEsol, and then, with r²SCAN, the best at each charge that the defect held. A relaxation stops, often at its first step in the second functional, once it is predicted to gain under 4 meV more in the first or 8 meV in the second, and that gain is counted. One that runs out of steps may have up to 50 meV left. The size correction (after Kumagai and Oba) uses a static permittivity of 9.4 to 12.9 by axis.", "The remaining notes are on the crystal's structure and ground state.", "In our tests on compounds of Rh, Ir, Pd, Pt or Au with oxygen or a halogen, the gap in r²SCAN was typically 30 to 50% narrower than HSE06's, which may itself be too wide."], "caution": "Some of these results are doubtful; see the notes after them.", "values": {"host_band_gap_eV": 2.54, "stable_charges": [1, 0], "further_charges_may_be_stable": true, "transition_levels": [{"charges": "+1/0", "above_valence_band_eV": null, "below_conduction_band_eV": null}], "formation_energy_with_fermi_level_at_valence_band_top_eV": {"+1": -0.49, "0": null}, "formation_energy_with_fermi_level_in_mid_gap_eV": 0.78, "growth_for_these_energies": {"chemical_potentials_from_elements_at_0_K_eV": {"Zr": -10.66, "Sc": -9.22}, "in_equilibrium_with": ["elemental Au", "solid Sc₂O₃ from the Materials Project", "solid ZrO₂ from the Materials Project"]}, "unpaired_electrons": {"+1": 0, "0": 1}}, "structure": {"cell": {"a": 4.367, "b": 5.727, "c": 5.832, "alpha": 67.9, "beta": 87.1, "gamma": 90.82}, "sites": [["Au", "1a", 0, 0, 0], ["Au", "1e", 0.5, 0.5, 0], ["Au", "1f", 0.5, 0, 0.5], ["Sc", "1g", 0, 0.5, 0.5], ["O", "2i", 0.1793, 0.1435, 0.6517], ["O", "2i", 0.2393, 0.6884, 0.154], ["O", "2i", 0.3172, 0.6549, 0.6745]], "relaxed_in": "r²SCAN", "starting_structure": "a guess, made by putting other elements into another crystal's structure, and relaxing or resizing it with learned potentials"}, "ground_state": {"method": "r²SCAN", "program": "our DFT code", "energy_above_hull_meV_per_atom": 0, "magnetic_order": "none"}, "notes_on_the_results": {"notes": ["Aligned by the mean electrostatic potential, HSE06's valence-band top lies 0.84 eV below r²SCAN's, and its conduction-band bottom 0.47 eV above r²SCAN's, whose gap is 1.23 eV with the supercell's settings. These values leave out spin–orbit coupling, which narrows the ground state's gap by 0.02 eV. Unless it is said below, a deep level stays put while those edges move, so its depth changes by that edge's shift.", "The formation energies and levels are from single points in our DFT code with r²SCAN, at the same k-point, on the structures that VASP relaxed: the perfect cell's and the defect's at a charge of +1, and also as the trapped electron distorts it. The elements' energies are our DFT code's too, as the chemical potentials are. The structures, the spins, the orbitals that decide which states count and the relaxation that follows a capture are VASP's. So are r²SCAN's own gap and band edges above.", "It isn't known whether the defect can turn negative.", "At a charge of +1, it has 6 O at 2.08 to 2.12 Å, where Sc had 6 O at 2.08 to 2.13 Å. At a charge of 0 the defect has the localised electron. 38% of its orbital is on one Au, with 34% in all on four O nearby. The Au's 4 bonds to O, of 1.98 to 2.02 Å, lengthen by between 0.07 and 0.10 Å.", "By these energies the crystal can't form from O₂ at 1000 K and 1 bar (−1.10 eV for O), so the growth that needs the least of that gas is taken, whether or not it is the best.", "The following capture's numbers are only for information, and aren't settled, since the energy of one of its two charges isn't. At a charge of 0 the defect can capture a hole from the valence-band top, which frees 1.89 eV. The atoms then move, by 1.7 amu^½ Å in mass-weighted distance, and give 0.44 eV to phonons, so the emission peaks at 1.45 eV. Of that relaxation, 0.10 eV is the correction for the cell's size, mostly for the ions' polarisation beyond it. The motion and its forces are only those within the cell. By the forces that set off that motion, the phonons' mean energy is 60 meV, and so the Huang–Rhys factor is 7.3. That makes the band 0.38 eV wide at half its height in the cold, and 0.42 eV at 300 K. The two states' parabolas cross 1.2 eV up, which is the classical barrier to capture without light. Any error in HSE06's gap passes into these energies.", "Where Zr has a partly filled d or f shell, its levels are less sure, since r²SCAN misplaces such a shell. At a charge of −1 the extra electrons spread widely from each of the search's usual starting structures that settled in PBEsol, whose conduction band lies too low. So four distorted starting structures were relaxed again at a k-point where that band lies 0.17 eV higher. None gave a settled structure with those electrons localised in the gap. A DX centre isn't ruled out.", "At a charge of 0 the electron is loosely trapped. In our tests such ones came out up to 1.1 eV deeper than in HSE06, so that charge's energy and levels aren't settled.", "These numbers aren't settled, and are only for information. With the Fermi level at the valence-band top, the formation energy came out at 1.40 eV at a charge of 0. A localised carrier's energy is from an orbital of the distorted cell without it, and moves with its band edge from r²SCAN to HSE06. Counted from the valence-band top, the runs put the level (+1/0) at 1.89 eV.", "With the Fermi level less than 0.49 eV above the valence-band top its energy is below zero, so it would form until it had pushed the Fermi level back.", "Only the nearest neighbours are listed, so longer bonds may be left out. HSE06 often makes so wide a gap too narrow, by a few tenths of an eV or, in the widest, by over 2 eV, so levels may lie further from one edge or both than is given, and one just inside the true gap may be missed. The edges' error also passes into the formation energies of charged states, and of those with a shallow or localised carrier."]}, "run_times": {"this_property": ["Our DFT code, r²SCAN single point (10 atoms, 72 k-points): 9 s on 4 vCPUs (AMD EPYC).", "Our DFT code, HSE06 single point with band energies (10 atoms, 120 k-points, bands at 4 k-points): 76 s on 16 vCPUs (AMD EPYC).", "Our DFT code, r²SCAN single point with band energies (10 atoms, 140 k-points, bands at 4 k-points): 14 s on 4 vCPUs (AMD EPYC).", "Our DFT code, r²SCAN DFPT Γ-point phonons, permittivity and Born charges with their ground state (10 atoms, 180 k-points, further k-points of its own for the field's response): 63 s on 16 vCPUs (AMD EPYC).", "pydefect, finite-size charge corrections, 15 runs: 2 to 3 s each on 4 vCPUs, summing to 31 s.", "Our DFT code, r²SCAN single point, 3 runs (60 atoms, 1 k-point): from 23 s to 86 s (both of those: charged cell) on 4 vCPUs (Intel Xeon), summing to 2.3 min.", "Our DFT code, r²SCAN single point with band energies (10 atoms, 140 k-points, bands at 16 k-points): 26 s on 4 vCPUs (Intel Xeon).", "Its runs, timed or not, include those on the perfect crystal, and any on an element, but not those behind its hull of competing phases."]}}